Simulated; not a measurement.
{"formula": "Cu7Ag", "space_group": "Pmmm", "property": "plasma frequency and Fermi velocity", "method": {"name": "r²SCAN", "program": "The DFT code and BoltzTraP2 26.3.1", "known_error": "In our tests on 28 metals, its plasma frequencies missed the measured ones by 13% in the median and were mostly too high, most of all in the magnets Fe and FeSn, at 1.7 and 2.6 times the measured."}, "notes": ["BoltzTraP2 interpolated the bands from 2331 irreducible k-points. The sums over the Fermi surface are at 300 K, without spin–orbit coupling. The plasma frequency is Drude's, unscreened. All electrons are taken to have one mean free path λ, which isn't calculated. Correlations that make electrons heavier are left out."], "values": {"plasma_frequency_eV": 8.47, "rms_fermi_velocity_1e5_m_per_s": 10.9, "resistivity_times_mean_free_path_1e-16_ohm_m2": 7.65, "lowest_plasma_frequency_eV": 8.4, "highest_plasma_frequency_eV": 8.53, "resistivity_times_mean_free_path_along_best_axis_1e-16_ohm_m2": 7.37, "resistivity_times_mean_free_path_along_worst_axis_1e-16_ohm_m2": 7.86}, "structure": {"cell": {"a": 2.625, "b": 5.227, "c": 7.122}, "sites": [["Cu", "1a", 0, 0, 0], ["Cu", "1c", 0, 0, 0.5], ["Cu", "1e", 0, 0.5, 0], ["Cu", "4v", 0.5, 0.2411, 0.2376], ["Ag", "1g", 0, 0.5, 0.5]], "relaxed_in": "r²SCAN", "starting_structure": "a calculated one from the Open Quantum Materials Database"}, "ground_state": {"method": "r²SCAN", "program": "dft", "energy_above_hull_meV_per_atom": 60, "magnetic_order": "none"}, "notes_on_the_results": {"notes": ["The plasma frequency is 8.53 eV along c, 8.47 along a and 8.40 along b, with a root mean square of 8.47. On their own k-mesh, these sums have 0.28 states per eV and atom at the Fermi level.", "The resistivity times λ is 7.37 × 10⁻¹⁶ Ω m² along a, 7.75 along c and 7.86 along b, with a harmonic mean of 7.65.", "The remaining notes are on the crystal's structure and ground state.", "Another structure of this formula, one from OQMD in space group Pmmm too but with its atoms arranged differently, lies 9 meV per atom below the crystal."]}, "run_times": {"this_property": ["r²SCAN single point with band energies (8 atoms, 440 k-points, bands at 144 k-points): 23 s on 4 vCPUs (AMD EPYC).", "r²SCAN single point with band energies, 8 runs (8 atoms, 440 k-points): from 11 s to 16 s (both of those: bands at 320 k-points) on 16 vCPUs (AMD EPYC), summing to 1.8 min.", "BoltzTraP2, band interpolation and Boltzmann transport, 4 runs (8 atoms, 8 bands): from 13 s (144 irreducible k-points) to 39 s (2,331 irreducible k-points) on 4 vCPUs (Intel Xeon), summing to 84 s.", "Together these used 35 vCPU-minutes."]}}